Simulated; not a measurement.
{"formula": "Ti4Sb2N", "space_group": "I4/mmm", "property": "electric field gradients and quadrupole couplings", "method": {"name": "r²SCAN", "program": "dft", "known_error": "In our tests on 74 crystals, none a known magnet or with a U, 83 quadrupole couplings lay typically 10% from the measured ones, but small ones can be far off, and in four salts with nearly degenerate d orbitals Fe's Mössbauer splittings were mostly 1.6 to 3 times too large."}, "notes": ["The gradients are for atoms at rest. Vzz is the tensor's principal value of largest size. A coupling is the size of eQVzz/h, for the isotope's tabulated quadrupole moment Q (Stone, IAEA, INDC(NDS)-0833, 2021). A site's number counts its element's sites in the structure's order.", "Spin–orbit coupling is left out, which can move the gradients at and beside Sb. In our tests it moved some heavy elements' by next to nothing, and Bi's in Bi₂Se₃ by over half.", "The remaining notes are on the crystal's structure and ground state.", "r²SCAN can give a metal moments that are too large, or that the real one lacks, and can choose the wrong order."], "caution": "Some of these results are doubtful; see the notes after them.", "values": {"sites": {"Ti1": {"Vzz_1e21_V_per_m2": -8.34, "asymmetry": 0.23, "isotope": "49Ti", "quadrupole_coupling_size_MHz": 49.8, "highest_NQR_line_MHz": 10.6}, "Ti2": {"Vzz_1e21_V_per_m2": -3.36, "asymmetry": 0.07, "isotope": "49Ti", "quadrupole_coupling_size_MHz": 20.0, "highest_NQR_line_MHz": 4.29}, "Sb": {"Vzz_1e21_V_per_m2": -2.33, "asymmetry": 0.11, "Vzz_axis": "along c (towards a neighbouring Ti)", "isotope": "121Sb", "quadrupole_coupling_size_MHz": 30.6, "highest_NQR_line_MHz": 9.16}, "N": {"Vzz_1e21_V_per_m2": 0.9, "asymmetry": 0.12, "isotope": "14N", "quadrupole_coupling_size_MHz": 0.445, "highest_NQR_line_MHz": 0.347}}}, "structure": {"cell": {"a": 4.15, "c": 14.021}, "sites": [["Ti", "4c", 0, 0.5, 0], ["Ti", "4e", 0, 0, 0.1493], ["Sb", "4e", 0, 0, 0.3532], ["N", "2a", 0, 0, 0]], "relaxed_in": "r²SCAN", "starting_structure": "a calculated one from the Alexandria database"}, "ground_state": {"method": "r²SCAN", "program": "dft", "energy_above_hull_meV_per_atom": 59, "magnetic_order": "ferrimagnetic", "kind_of_order_is_decided_in_this_method": false}, "notes_on_the_results": {"notes": ["At Sb, a coarser mesh of k-points changes the gradient by 6%.", "By Löwdin's projections, Sb's p orbital along the axis of Vzz holds 1.34 electrons, and the two across it 1.31 each on average. These counts move charge from anions to cations, so they compare only between sites with like neighbours, and to about 0.03 electron. In our tests an imbalance of under 0.2 electron followed the gradient poorly.", "At Ti1, Ti2 and N, a coarser mesh of k-points may change the gradient by up to a quarter, or by 0.04 × 10²¹ V/m² where it is small.", "The gradients are those of the magnetic state, whose order, uneven filling of the orbitals or slight distortion can give a site a gradient or an asymmetry that the structure's symmetry forbids. Where it makes a site's atoms differ, the largest is given. Vzz runs from −2.33 to −2.06 at Sb, from −3.36 to −3.10 at Ti2 and from +0.53 to +0.90 at N. An NQR line leaves out the hyperfine field of that order, which would split it.", "The remaining notes are on the crystal's structure and ground state.", "The magnetic order is undecided, since the runs disagree on how the lowest states rank."]}, "run_times": {"this_property": ["r²SCAN single point with electric field gradients, 2 runs (14 atoms, spin-polarised): 62 s (420 k-points) and 98 s (864 k-points) on 16 vCPUs (AMD EPYC).", "r²SCAN single point (14 atoms, 400 k-points, spin-polarised): 1.9 min on 16 vCPUs (AMD EPYC).", "Together these used 73 vCPU-minutes."]}}